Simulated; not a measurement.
{"formula": "MnFeZn2", "space_group": "Cmmm", "property": "optical response and colour of a metal", "method": {"name": "r²SCAN", "program": "dft", "known_error": "In our tests on 21 metals, its reflectance near 633 nm missed the measured one by 4 percentage points in the median, but by 19 to 28 in copper, TiN and AuAl₂, and in an earlier test by 38 in VN."}, "notes": ["The spectrum is that of independent particles, without local fields or spin–orbit coupling. The free electrons' damping isn't calculated, but taken as 0.1 eV. The transitions between bands are smeared by 0.1 eV, and their lifetimes, which would smooth peaks and dips, are left out.", "A reflectance is a flat surface's at normal incidence, and the colour is that of its mirror reflection in daylight. They and ε are means over polarisations. The film is free-standing and has that mean ε, and the sunlight is AM1.5G. The sphere is far smaller than the wavelength, and a value for a range is a mean over photon energy.", "These are the figures of the magnetic order that is given, and can change much with that order. The plasma energy and colour can be far off if the moments are false.", "The lowest plasmon is taken as the first energy at which ε₁ rises through zero with an ε₂ under 2, or under 5 if that zero is sharp. The strongest peak of energy loss can lie far higher. Over 8 eV ε₁ often grazes zero, so the plasmon can be many eV wide, and another zero could have counted. Its energy hasn't been tested against measurement.", "The remaining notes are on the crystal's structure and ground state.", "r²SCAN puts the magnetic metals Cr, Fe and Co too low in energy beside many of their compounds, so one that has been made can seem unstable, most of all where that element is among its competing phases.", "r²SCAN can give a metal moments that are too large, or that the real one lacks, and can choose the wrong order."], "values": {"unscreened_plasma_energy_of_free_electrons_eV": 5.89, "least_unscreened_plasma_energy_over_polarisations_eV": 5.31, "polarisation_of_plasmon_and_onset": "along b", "lowest_plasmon_eV": 14.79, "interband_onset_eV": null, "reflectance_percent": {"450 nm": 48, "550 nm": 54, "633 nm": 57, "650 nm": 57}, "permittivity_at_633_nm": {"ε1": -4.7, "ε2": 15}, "interband_ε2": {"0.5 eV": 45, "0.75 eV": 31, "1 eV": 24, "1.25 eV": 21, "1.5 eV": 17, "2 eV": 14, "3 eV": 11, "5 eV": 7.6}, "plasmonic_quality_−ε1/ε2_at_633_nm": 0.32, "colour_CIELAB": {"L*": 78, "a*": 1, "b*": 6, "C*": 6}, "sunlight_absorbed_by_an_opaque_piece_percent": 37, "daylight_through_a_10_nm_film_percent": 32, "width_of_hyperbolic_range_eV": 0.0, "absorption_of_a_small_sphere_in_water_um2_per_um3": {"400 to 700 nm": 21, "700 to 1350 nm": 5.7}, "mean_interband_ε2_from_800_to_2500_nm": 26}, "structure": {"cell": {"a": 5.242, "b": 7.551, "c": 2.643}, "sites": [["Mn", "2a", 0, 0, 0], ["Fe", "2b", 0.5, 0, 0], ["Zn", "4f", 0.25, 0.25, 0.5]], "relaxed_in": "r²SCAN", "starting_structure": "a calculated one from the Alexandria database"}, "ground_state": {"method": "r²SCAN", "program": "dft", "energy_above_hull_meV_per_atom": 37, "magnetic_order": "ferromagnetic"}, "notes_on_the_results": {"notes": ["The free electrons' plasma energy is 5.89 eV (5.3 along a, 6.7 along b and 5.6 along c). The plasmon is given for light polarised along b, where the crystal conducts best. That polarisation's ε₁ first rises through zero at 4.75 eV, but with an ε₂ of 5.8 that is too damped to count as a plasmon. The lowest zero that is sharp, or has little loss, is the plasmon at 14.79 eV.", "For light polarised along b, the ε₂ of the transitions between bands is already over 1 at 0.3 eV, the lowest energy that is looked at, so no onset is given. A clear window, in which it stays under 1 just above the plasmon, is looked for only where the plasmon lies under 5 eV.", "At 633 nm, depending on the polarisation, it reflects 54% along a, 61% along b and 54% along c, a contrast of 7 points.", "The absorption of a small sphere of it in water has no strong, clear peak between 0.5 and 5 eV, but rises to 55 μm² per μm³ by 5 eV. The sphere's plasmon needs ε₁ near −3.5 and a small ε₂.", "From 5.84 eV to 6.55 eV, ε₁ is negative for one polarisation and positive for another, and that is the widest of several such stretches. But to count as hyperbolic it has to be larger in size than ε₂ in both, and no such range is 0.05 eV wide. Within that stretch it comes nearest at 6.28 eV, where ε is −1.1 + 8.1i along a, 1.7 + 5.9i along b and −3.0 + 8.7i along c."]}, "run_times": {"this_property": ["r²SCAN single point with independent-particle optics (4 atoms, 3,888 k-points, 1,944-point k-mesh for the optics, 60 bands, k·p interpolation between the k-points, spin-polarised): 1.8 min on 16 vCPUs (Intel Xeon)."]}}